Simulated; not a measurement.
{"formula": "K2AcUS4", "space_group": "P2/m", "property": "magnetic ground state among collinear orders", "method": {"name": "r²SCAN+rVV10", "program": "dft", "known_error": "On compounds of Ce, Yb and the actinides in our tests, it told rightly whether a magnet has a net moment or is an antiferromagnet in 29 of 41, and gave moments to 30 of 43 that have no magnetic order."}, "notes": ["The moments are spins alone, and a site's is that within a sphere whose radius is about 0.4 of its atom's shortest bond.", "The values with spin–orbit coupling rest on a further run, with no atom moved and the spins started along c. All the others leave it out. A small change in an actinide's spin doesn't show that the coupling matters little.", "A partly filled 5f shell has several states in r²SCAN, and a calculation can end in one that is up to 0.1 eV per atom above the lowest, with another gap and another ranking of the magnetic orders.", "The moments on uranium are the spins alone, without the orbital moment, which opposes the spin and is usually as large or larger. The real moments on uranium, and their order, may be quite different, or they may vanish.", "r²SCAN puts the filled 5f levels of uranium too high and the empty ones too low, so the real gap may be much wider than r²SCAN's.", "With spin–orbit coupling a gap in r²SCAN+rVV10 is usually too narrow, so it needn't be nearer the real one than the gap without."], "caution": "Some of these results are doubtful; see the notes after them.", "values": {"magnetic_order": "ferromagnetic", "kind_of_order_is_decided_in_this_method": false, "net_moment_μB_per_formula_unit": 3.0, "magnetisation_T": 0.15, "site_moments_μB": {"U": 2.62}, "with_spin_orbit": {"sizes_of_spin_moments_μB": {"U": 2.46}, "net_spin_moment_μB_per_formula_unit": 2.89}, "without_it_on_the_same_k_points": {"sizes_of_spin_moments_μB": {"U": 2.62}, "net_spin_moment_μB_per_formula_unit": 3.0}}, "structure": {"cell": {"a": 7.426, "b": 4.281, "c": 7.693, "beta": 108.78}, "sites": [["K", "1a", 0, 0, 0], ["K", "1e", 0.5, 0.5, 0], ["Ac", "1f", 0, 0.5, 0.5], ["U", "1g", 0.5, 0, 0.5], ["S", "2m", 0.2514, 0, 0.717], ["S", "2n", 0.2756, 0.5, 0.2903]], "relaxed_in": "r²SCAN+rVV10", "starting_structure": "a calculated one from the Alexandria database"}, "ground_state": {"method": "r²SCAN+rVV10", "program": "dft", "energy_above_hull_meV_per_atom": 16}, "notes_on_the_results": {"notes": ["By their coarse meshes of k-points, the list's energies can be several meV off.", "The magnetic order is undecided, since the lowest states are too close to rank with confidence. One of them has opposed spins and no net moment, and the values are for another.", "This is the lowest state found from ten collinear starts. The list's distances and energies, per U, are from rougher runs with fewer k-points, on the structure relaxed from parallel spins. With the full k-points, and relaxed only where that promised a gain, the best other state lies 0.1 meV per U higher. The best other state turns over less often than the simplest orders do, as with two layers up and two down, or unevenly, as with one spin in four. Against parallel spins, the lowest of the simplest lies at +11.1 meV per U with the full k-points. The gap depends on the order: in r²SCAN+rVV10 and on the same k-points, another state, with opposed spins and no net moment, has a gap that is 0.08 eV wider. The list leaves out further states, from +25 up."]}}